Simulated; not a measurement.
{"material": "amorphous Si₄₂Al₃₁B₁₆Mg₁₁ oxide", "nominal_atomic_percent": {"Al": 11.68, "B": 6.03, "Mg": 4.14, "O": 62.34, "Si": 15.82}, "how_its_cells_were_made": "The learned potential PET-MAD-S 1.6 cooled 6 melts of about 101 atoms (starting temperature 4000 to 4400 K) at 110 to 120 K/ps, with its pressure corrected to DFT's, to 45% of their starting temperature, and then to 300 K in a few ps. VASP, in r²SCAN+rVV10 without spin, then relaxed each glass's atoms and volume at 0 K. Springs kept the hot anions from pairing. So fast a quench leaves more disorder than a real glass has, and the composition may really crystallise or unmix.", "caution": "Some of these results are doubtful; see the notes after them.", "cells": 6, "density": {"method": "The volume that VASP's r²SCAN+rVV10 gave after the learned potential's quench.", "known_error": "It was 4% from the measured density (root mean square) in 45 oxide glasses and dense films.", "g_per_cm3": 2.58}, "thermal_conductivity": {"method": "Calculated by the harmonic theory of Allen and Feldman, in r²SCAN+rVV10 without spin, by our plane-wave PAW DFT code. That relaxed each cell's atoms again at its volume, to 0.003 eV/Å, and found its force constants by perturbation theory, at 500 eV and Γ. They were interpolated to 4×4×4 wavevectors, with the long-ranged forces of the Born charges. A mode's diffusivity sums its couplings to the others by the heat flux, and we gave that sum's delta function a Gaussian's standard deviation of 1.5 meV, which is four spacings of the lower half of the modes. The modes have Bose–Einstein statistics, and the structure is frozen at every temperature. Anharmonicity, the long free paths of sound waves, any electrons' heat and a film's interfaces are left out.", "known_error": "It usually reads low, and it failed its check on films. For about 55 bulk oxide glasses at room temperature, it gave a median 0.8 of the measured value, and 0.65 to 1.1 for eight in ten. About a quarter of those were measured as diffusivities, which we multiplied by our own heat capacities. For 19 oxide and nitride films the median was 0.8 too, but that range was 0.5 to 1.6, and it predicted the changes between one laboratory's films no better than assuming none. In–Zn and In–Ga–Zn oxides read 0.45 to 0.75, and no oxide of Hf or Zr could be checked. Other temperatures are nearly unchecked, and the cold values can be much lower still, as Si₃N₄'s was at 100 K.", "numerical_tests": "In tests on three to fourteen oxide cells each, other k-points, a higher cutoff or HSE06 moved the value at 300 K by under 2%. Twice the atoms moved Al₂O₃'s by 2%, and SiO₂'s by −1 ± 8%. VASP's force constants, with our own sum, agreed within 3% in two cells.", "at_300_k_w_per_m_k": 0.98, "its_standard_error_over_the_cells": 0.04, "by_cell_at_300_k_w_per_m_k": {"1": 1.13, "2": 0.88, "3": 0.946, "4": 0.971, "5": 0.936, "6": 1.02}, "thermal_diffusivity_at_300_k_mm2_per_s": 0.482, "by_temperature_w_per_m_k": {"100 K": 0.457, "150 K": 0.658, "200 K": 0.801, "250 K": 0.904, "300 K": 0.98, "400 K": 1.08, "500 K": 1.14, "600 K": 1.18}}, "minimum_thermal_conductivity": {"method": "Cahill and Pohl's formula, for comparison, with the speeds of sound from Voigt's averages of VASP's r²SCAN+rVV10 elastic constants. For those a learned potential proposed how the ions follow a strain.", "known_error": "For about 75 oxides and nitrides, the value at 300 K was a median 1.0 times the measured one, and 0.7 to 1.6 for eight in ten. Such cells' Young's moduli average about a fifth under the measured ones, so the speeds are probably a tenth low.", "longitudinal_and_transverse_speeds_km_per_s": [6.22, 3.65], "at_300_k_w_per_m_k": 1.2, "at_high_temperature_w_per_m_k": 1.4}, "thermodynamics": {"method": "Our harmonic sums over the same r²SCAN+rVV10 modes of our DFT code, at constant volume.", "known_error": "They weren't checked against measurements. They leave out anharmonicity, expansion, the glass transition and the configurational entropy.", "heat_capacity_j_per_g_k": {"100 K": 0.272, "150 K": 0.436, "200 K": 0.575, "250 K": 0.691, "300 K": 0.788, "400 K": 0.931, "500 K": 1.03, "600 K": 1.09}, "vibrational_entropy_at_300_k_j_per_k_and_mole_of_atoms": 14.0, "zero_point_energy_mev_per_atom": 102.0}, "vibrations": {"method": "Our sums over the same harmonic r²SCAN+rVV10 modes and Allen–Feldman diffusivities of our DFT code, with the cells pooled. A participation ratio is 1 where all atoms share a mode's energy equally.", "known_error": "They weren't checked against measurements. In four cells of various glasses, VASP's wavenumbers agreed within about 5 cm⁻¹ (root mean square). So small a cell describes the lowest band poorly, and overstates a localised mode's participation ratio.", "columns": ["per cent of the modes", "their mean diffusivity in mm²/s", "per cent of the conductivity at 300 K", "their mean participation ratio at Γ", "per cent of the infrared intensity at Γ, by the Born charges of every cell"], "by_wavenumber_per_cm": {"0 to 100": [4.9, 0.861, 14.2, 0.41, 0.4], "100 to 200": [12.2, 0.673, 26.9, 0.46, 1.2], "200 to 300": [13.0, 0.552, 21.9, 0.44, 2.5], "300 to 400": [12.6, 0.461, 15.9, 0.45, 5.6], "400 to 500": [10.9, 0.357, 9.2, 0.44, 8.8], "500 to 600": [7.6, 0.292, 4.4, 0.37, 5.8], "600 to 700": [8.0, 0.272, 3.5, 0.31, 8.0], "700 to 800": [6.7, 0.223, 1.9, 0.26, 7.2], "800 to 900": [5.3, 0.142, 0.8, 0.15, 9.9], "900 to 1000": [4.5, 0.131, 0.4, 0.12, 10.8], "1000 to 1100": [5.5, 0.141, 0.4, 0.12, 13.8], "1100 to 1200": [4.7, 0.18, 0.4, 0.11, 10.4], "1200 to 1300": [1.4, 0.145, 0.1, 0.06, 4.2], "1300 to 1400": [1.2, 0.109, 0.0, 0.03, 4.2], "1400 to 1500": [1.0, 0.096, 0.0, 0.04, 5.0], "1500 to 1600": [0.3, 0.053, 0.0, 0.02, 1.0], "1600 to 1700": [0.1, 0.292, 0.0, 0.04, 0.6], "2000 to 2100": [0.1, 0.042, 0.0, 0.02, 0.6]}}, "dielectric_response": {"method": "Perturbation theory in r²SCAN+rVV10 by our DFT code, on a shifted 2×2×2 mesh, with the ions' part from the harmonic modes at Γ. One soft mode can dominate that part in a cell, so these are medians over every cell.", "known_error": "These weren't themselves checked against measurements. In 356 oxide cells both constants were a median 2% above those of a method in VASP, whose static constant erred by about 25% against measured oxides. That one was 1.6 to 1.8 times too high for five of nine films with much La or Zr, and only 0.4 to 0.6 of the four highest measured constants, those of Nb₂O₅, SrTa₂O₆, LaLuO₃ and a bismuth borate.", "electronic_dielectric_constant": 2.39, "static_dielectric_constant": 6.32, "mean_born_charges_e": {"Al": 2.75, "B": 2.16, "Mg": 2.07, "O": -1.66, "Si": 3.17}}, "notes_on_the_results": {"caution": ["In these cells, as last relaxed in r²SCAN+rVV10 by our DFT code, boron has only two neighbours within 2 Å at 2 of 37 sites. The learned potential's fast quench often leaves such atoms, which a real glass needn't have. In r²SCAN+rVV10, cells with them typically have a harmonic mode at 1,800 to 2,100 cm⁻¹, which cells without them lack."]}, "run_times": ["r²SCAN+rVV10 relaxation, perturbation theory with a field and Allen–Feldman sums in our DFT code, 6 runs (101 to 103 atoms): 327 to 407 s each on 16 vCPUs (AMD EPYC)."]}